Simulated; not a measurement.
{"formula": "AgZn14Ga", "space_group": "Amm2", "property": "plasma frequency and Fermi velocity", "method": {"name": "r²SCAN", "program": "The DFT code and BoltzTraP2 26.3.1", "known_error": "In our tests on 28 metals, its plasma frequencies missed the measured ones by 13% in the median and were mostly too high, most of all in the magnets Fe and FeSn, at 1.7 and 2.6 times the measured."}, "notes": ["BoltzTraP2 interpolated the bands from 2680 irreducible k-points. The sums over the Fermi surface are at 300 K, without spin–orbit coupling. The plasma frequency is Drude's, unscreened. All electrons are taken to have one mean free path λ, which isn't calculated. Correlations that make electrons heavier are left out."], "caution": "The crystal's structure or ground state is in some doubt; see the notes after the results.", "structure": {"cell": {"a": 10.046, "b": 5.238, "c": 9.082}, "sites": [["Ag", "2a", 0, 0, 0], ["Zn", "2b", 0.5, 0, 0.1632], ["Zn", "2b", 0.5, 0, 0.6639], ["Zn", "4c", 0.2518, 0, 0.83], ["Zn", "4c", 0.2605, 0, 0.3302], ["Zn", "4d", 0, 0.2509, 0.2496], ["Zn", "4e", 0.5, 0.2488, 0.9135], ["Zn", "8f", 0.2575, 0.2499, 0.5805], ["Ga", "2a", 0, 0, 0.499]], "relaxed_in": "r²SCAN", "starting_structure": "a calculated one from the Alexandria database"}, "values": {"plasma_frequency_eV": 7.68, "rms_fermi_velocity_1e5_m_per_s": 12.9, "resistivity_times_mean_free_path_1e-16_ohm_m2": 11.3, "lowest_plasma_frequency_eV": 7.08, "highest_plasma_frequency_eV": 8.56, "resistivity_times_mean_free_path_along_best_axis_1e-16_ohm_m2": 9.97, "resistivity_times_mean_free_path_along_worst_axis_1e-16_ohm_m2": 12.6}, "ground_state": {"method": "r²SCAN", "program": "dft", "energy_above_hull_meV_per_atom": 33, "magnetic_order": "none"}, "notes_on_the_results": {"notes": ["The plasma frequency is 8.56 eV along a, 7.33 along c and 7.08 along b, with a root mean square of 7.68. On their own k-mesh, these sums have 0.20 states per eV and atom at the Fermi level.", "The resistivity times λ is 9.97 × 10⁻¹⁶ Ω m² along a, 11.8 along c and 12.6 along b, with a harmonic mean of 11.3.", "The remaining notes are on the crystal's structure and ground state.", "The crystal's relaxation moved far from the starting structure."]}, "run_times": {"this_property": ["r²SCAN single point with band energies, 10 runs (16 atoms, 240 k-points): from 21 s (bands at 72 k-points) to 1.9 min (bands at 1,340 k-points) on 16 vCPUs (AMD EPYC), summing to 10 min.", "BoltzTraP2, band interpolation and Boltzmann transport, 5 runs (16 atoms, 10 bands): from 17 s (392 irreducible k-points) to 58 s (2,680 irreducible k-points) on 4 vCPUs (AMD EPYC), summing to 2.4 min.", "Together these used 2.8 vCPU-hours."]}}